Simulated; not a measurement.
{"formula": "Cr3Ni7", "space_group": "C2/m", "property": "orbital make-up of the electronic states", "method": {"name": "r²SCAN, with Löwdin's projections of the states", "program": "our DFT code", "known_error": "In our tests on 61 crystals, our DFT code and VASP agreed within 0.05 eV on a centre and 1 point on a share nine times in ten, but another choice of orbitals often changes a share by 10 to 60% of itself, and typically moves a centre by 0.1 eV, or by 0.3 for an early metal's d and 0.7 for a metal's p."}, "notes": ["Our DFT code projects the states on free atoms' orbitals, made orthogonal by Löwdin's method, and our own script averages over energy, so counts and shares are approximate.", "A shell's centre is the mean energy of the middle 80% of its filled states, over all its element's atoms, and its marks are the means around their 10% and 90% points. Its count includes its share of the bonds, so a formally empty shell has one too.", "Energies are from the Fermi level, and states are counted down to −12 eV, or −17 for Cr 3d. A shell may have gaps between its marks, so its centre is a mean and needn't be a level. Weight in a distant band can pull a mark far out, and the centre too.", "Densities of states are of both spins, and are converged to about 5%, except beside narrow peaks and in dips. Those at the Fermi level are averaged over about 0.1 eV, so beside a steep edge they take in its tail.", "The rest of the states lies in shells that aren't named, such as most elements' outer s, or in no orbital, as between the atoms. Most metals' empty p shells aren't projected on, so their neighbours' counts and shares take in part of that weight.", "The remaining notes are on the crystal's structure and ground state.", "r²SCAN puts the magnetic metals Cr, Fe and Co too low in energy beside many of their compounds, so one that has been made can seem unstable, most of all where that element is among its competing phases.", "r²SCAN can give a metal moments that are too large, or that the real one lacks, and can choose the wrong order."], "values": {"filled_shells": {"Cr 3d": {"electrons_per_atom": 5.1, "centre_eV": -2.25, "lower_mark_eV": -4.5, "upper_mark_eV": -0.4}, "Ni 3d": {"electrons_per_atom": 8.8, "centre_eV": -2.14, "lower_mark_eV": -3.9, "upper_mark_eV": -0.6}}, "states_at_the_fermi_level_per_eV_per_atom": 1.13, "mean_states_per_eV_per_atom_in_ranges_from_the_fermi_level": {"−1.5 to 0 eV": 1.78, "−0.3 to 0 eV": 1.24, "0 to 0.3 eV": 1.07, "0 to 1.5 eV": 0.57}, "shares_at_the_fermi_level_percent": {"Ni 3d": 68, "Cr 3d": 26, "the rest": 6}, "states_at_the_fermi_level_per_eV_per_atom_of_its_element": {"Cr 3d": 0.98, "Ni 3d": 1.1}}, "structure": {"cell": {"a": 12.777, "b": 3.526, "c": 5.02, "beta": 100.74}, "sites": [["Cr", "2a", 0, 0, 0], ["Cr", "4i", 0.199, 0, 0.6038], ["Ni", "2c", 0, 0, 0.5], ["Ni", "4i", 0.1997, 0, 0.0986], ["Ni", "4i", 0.4012, 0, 0.1992], ["Ni", "4i", 0.4006, 0, 0.7003]], "relaxed_in": "r²SCAN", "starting_structure": "a calculated one from the Alexandria database"}, "ground_state": {"method": "r²SCAN", "program": "our DFT code", "energy_above_hull_meV_per_atom": 33, "magnetic_order": "antiferromagnetic"}, "notes_on_the_results": {"notes": ["Within 1.5 eV of the Fermi level the density of states, per eV and atom and averaged over about 0.1 eV, is highest (2.45) at −1.30 eV. Within 1.5 eV of the Fermi level it is lowest (0.18) at +1.10 eV."]}, "run_times": {"this_property": ["Our DFT code, r²SCAN single point with density of states, 2 runs (20 atoms, 1,482-point k-mesh for the density of states, spin-polarised): 7.2 min (210 k-points) and 22 min (825 k-points) on 16 vCPUs (Intel Xeon)."]}}